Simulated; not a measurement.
{"film": "amorphous In–Ga oxide (In:Ga = 1:5)", "defect": "one H in an oxygen vacancy", "method": "Plane-wave PAW DFT in VASP 6.6.1, with the potentials In_d, Ga_d_GW, Zn, O and H, at 450 eV, in a periodic amorphous cell of about 72 metal atoms, made self-consistent at the one k-point (¼, ¼, ¼). Each run begins with a rough one in PBEsol, which in a charged cell gives a BRMIX warning, as it starts from neutral atoms. Every run is a single point at a structure that r²SCAN relaxed in our DFT code, in a cell that a learned potential had quenched. A defect's structure is a minimum from a search about one site. It needn't be the lowest there, nor its charge the stable one. The cell has one defect for about 100 O, and a uniform background cancels any charge. Its O are matched to the perfect film's by the least movement, which also names any vacant site, and a distance from the defect is from the nearest of that site and its H. r²SCAN and LAK are meta-GGAs, and HSE06 is a screened hybrid. A shift is a core electron's binding energy, as XPS sees it, less its element's mean in the perfect cell. An initial-state shift has no hole, and is that of the depth of r²SCAN's 1s level, for the metals too. A shift with the hole comes from the cost in total energy of taking an electron from one atom's O 1s, In 3d, Ga 2p or Zn 2p shell and out of the cell, while the valence electrons relax, without spin, and the atoms and the other core electrons are held. That cost less the 1s level's depth is set against its mean over eight O, or two atoms of that metal, drawn at random from the perfect cell, and the difference is added to the initial-state shift. A defect's cell is aligned with the perfect one on the levels of the half of the atoms that lie furthest from the defect. The atoms described are any hydroxyl's O, the nearest metal to any H on metal and, where electrons are trapped, the nearby metal or pair of metals whose spheres gain most s electrons in r²SCAN. Beside an H, those must also match the metals that hold the electrons in our DFT code. If that leaves no O or no metal, the most changed one is added, which is that within 4 Å whose 1s level the defect moves most, up or down. In, Ga and Zn count as bonded to O within 2.65, 2.35 and 2.5 Å, and to H within 2.45, 2.2 and 2.25, and H to O within 1.3.", "film's_making": "The film is modelled by 8 cubic, periodic and stoichiometric cells of 180 atoms, with no surface and no hydrogen of their own. A learned potential cooled each from a melt, at 10 K/ps from 1,900 to 700 K, at no pressure. r²SCAN relaxed the cells to zero pressure, though a cube keeps a shear stress of about 1 GPa, and aged them: it put a vacancy (neutral, and +2) or a proton at each O, or a hydride beside each metal atom, relaxed, undid that and relaxed again, and kept any form that was over 0.04 eV lower with no O–O or metal–metal bond. A wider search can still find lower ones. A sputtered or ALD film isn't made so, and its structure may differ.", "known_errors": "An initial-state shift can have the wrong sign beside a defect: in our first 450 or so defects, r²SCAN's hole added 0.4 to 1.0 eV at a hydroxyl, and took 0.3 to 1.0 eV from a metal with trapped electrons, 0.2 ± 0.1 from a hydride's metal and 0.1 ± 0.2 from an O beside a vacancy. Beside a charged defect that was alone, with no free carriers, the shifts would be roughly 0.2 eV higher for each positive charge and lower for each negative one, which can be 100% of them, and that isn't added. The few drawn atoms leave the zero of the shifts with a hole unsure by about 0.04 eV, or 8% of a shift of 0.5 eV. In five defects' cells, a cutoff of 600 eV or four k-points moved r²SCAN's shifts by at most 0.01 eV, or 2% of their mean size. Between gases, such shifts were within about 5% of those of PySCF with all electrons, though each metal had only two or three gases. No larger cell was tried, and no second code has repeated a film.", "lab_check": "Against hydroxyls' measured O 1s shifts in eight crystalline hydroxides and oxyhydroxides, r²SCAN's were 14% (0.16 eV) off on average, mostly too small, which passes our bar of 25%. LAK's and HSE06's were 12% off. In amorphous InGaZnO₄, ZnGa₂O₄ and ZnAl₂O₄, seven separations of O 1s from a metal's line, less the same in that metal's own oxide, were 92% (0.23 eV) off in r²SCAN, which misses that bar, though the sources themselves scatter by 0.1 to 0.3 eV. The shifts of metal–metal bonds in GaSe and InSe had the right sign and were 33% too small, but are too few for a test. No shift at a vacancy or a hydride was checked.", "series": "XPS shifts: single H atoms in oxygen vacancies in amorphous In–Ga oxide (In:Ga = 1:5)", "cell": {"name": "cell 5, site 119", "atoms_with_no_defect": "In12 Ga60 O108", "side_Å": 12.96, "film's_density_g/cm³": 5.5}, "charge": "−1", "hydrogen_is": "H on metal", "metals_about_the_vacant_site_in_the_perfect_film": "InGa2", "atoms_within_4_Å_of_the_defect_or_described_below,_by_their_numbers_in_this_cell,_xyz_in_Å": "the vacant site: -0.03 1.15 -0.19; H 179: 0.00 0.00 0.00; Ga 69: 1.26 1.24 0.17; In 6: -1.57 0.13 0.98; Ga 51: -0.24 3.00 -0.84; O 158: -0.17 -0.65 2.42; O 161: 2.50 -0.32 0.21; O 137: -2.58 1.09 -0.66; O 113: 1.58 1.76 2.04; O 109: -2.45 -1.66 -0.03; O 94: 2.83 1.96 -0.74; O 107: -1.12 1.90 2.53; O 117: 0.85 1.35 -3.11; O 138: 1.12 -2.48 -1.50; O 122: -1.58 3.79 0.36; O 128: -1.19 -1.21 -2.63; O 172: -1.36 3.48 -2.35; Ga 28: 0.33 0.91 3.34; Ga 65: -0.55 0.27 -3.55; O 130: 0.98 4.29 -1.49; Ga 16: 0.90 -3.50 0.05; In 11: -3.10 -0.68 -1.75; Ga 61: -1.07 3.72 2.16; O 84: -0.33 -3.36 1.47; Ga 63: -0.09 -2.37 3.00; Ga 45: -2.04 -3.30 0.67; Ga 68: -0.49 -2.96 -2.57; In 8: 2.56 3.19 -2.37; Ga 20: 3.43 -1.64 1.08; O 160: -3.42 0.25 2.02", "about_this_form": ["Its H is bonded as at charge +1, and metals nearby trap the two further electrons. Except in Ga-rich films with no In, such forms nearly always lie over their site's form at +1 in HSE06, even with the Fermi level at the conduction edge."], "atoms": [{"line": "O 1s of atom 158", "is": "the most changed O within 4 Å", "neighbours_(and_how_many_O_each_metal_has)": "Ga at 1.81 Å (4 O), Ga at 1.88 Å (5 O), In at 2.16 Å (5 O)", "from_the_defect_Å": 2.51, "in_the_perfect_film": "Ga at 1.83 Å (4 O), Ga at 1.92 Å (5 O), In at 2.14 Å (6 O)", "moved_from_there_Å": 0.28, "initial-state_shift_in_r²SCAN_eV": -0.46, "of_which_the_change_from_the_perfect_film_eV": -0.57, "shift_with_the_hole_eV": {"r²SCAN": -0.49, "LAK": -0.51, "HSE06": -0.52}}, {"line": "Ga 2p of atom 69", "is": "a metal with a share of the trapped electrons", "neighbours": "O at 1.95, 1.97 and 2.00 Å; H at 1.77 Å; nearest metal Ga at 2.52 Å", "from_the_defect_Å": 1.34, "in_the_perfect_film": "O at 1.83, 1.85, 1.87 and 1.88 Å; nearest metal Ga at 2.76 Å", "moved_from_there_Å": 0.63, "s_electrons_gained_in_r²SCAN": 0.06, "initial-state_shift_in_r²SCAN_eV": -0.22, "of_which_the_change_from_the_perfect_film_eV": -0.08, "shift_with_the_hole_eV": {"r²SCAN": -0.75, "LAK": -0.8, "HSE06": -0.78}}, {"line": "Ga 2p of atom 51", "is": "a metal with a share of the trapped electrons", "neighbours": "O at 1.89, 1.95 and 1.97 Å; nearest metal Ga at 2.52 Å", "from_the_defect_Å": 1.97, "in_the_perfect_film": "O at 1.84, 1.85, 1.87 and 1.92 Å; nearest metal In at 3.00 Å", "moved_from_there_Å": 0.41, "s_electrons_gained_in_r²SCAN": 0.17, "initial-state_shift_in_r²SCAN_eV": -0.67, "of_which_the_change_from_the_perfect_film_eV": -0.56, "shift_with_the_hole_eV": {"r²SCAN": -1.17, "LAK": -1.2, "HSE06": -1.24}}], "other_atoms_within_4_Å": {"columns": "the atom (and its neighbours), its distance from the defect in Å, its initial-state shift in r²SCAN, and the change in that from the perfect film, in eV", "rows": ["In 6 (5 O and 1 H, was 6 O) 1.86 0.00 0.09", "O 161 (Ga3) 2.53 -0.58 -0.23", "O 137 (In2Ga) 2.59 -0.18 -0.07", "O 113 (Ga3) 2.82 -0.15 -0.35", "O 109 (In2Ga) 2.96 -0.53 -0.12", "O 94 (InGa2) 3.02 -0.64 -0.19", "O 107 (InGa2) 3.03 -0.36 -0.01", "O 117 (InGa2) 3.05 -0.68 0.06", "O 138 (Ga3) 3.11 -0.03 -0.09", "O 122 (Ga3) 3.12 0.09 -0.33", "O 128 (InGa2) 3.13 -0.30 -0.04", "O 172 (InGa2) 3.45 -0.59 -0.32", "Ga 28 (5 O) 3.47 -0.18 -0.14", "Ga 65 (4 O) 3.50 -0.27 -0.02", "O 130 (In2Ga) 3.54 -1.18 -0.28", "Ga 16 (5 O) 3.62 -0.17 -0.14", "In 11 (5 O, was 6 O) 3.62 0.14 -0.03", "Ga 61 (4 O) 3.64 -0.05 -0.07", "O 84 (Ga3) 3.69 0.12 -0.03", "Ga 63 (4 O) 3.82 -0.06 -0.22", "Ga 45 (5 O) 3.94 -0.41 -0.07", "Ga 68 (5 O) 3.95 -0.06 -0.01", "In 8 (6 O) 3.95 -0.51 -0.07", "Ga 20 (4 O, was 5 O) 3.96 0.07 0.07", "O 160 (InGa2) 3.98 0.22 -0.07"]}, "initial-state_shifts_in_r²SCAN_of_the_cell's_107_O": {"mean_change_from_the_perfect_film_of_the_15_within_4_Å_eV": -0.18, "greatest_eV": {"here": 0.77, "at_the_same_sites_in_the_perfect_film": 0.7}, "number_over_+0.8_eV": {"here": 0, "at_the_same_sites_in_the_perfect_film": 0}}, "rough_addition_to_the_shifts_beside_the_defect_if_it_were_alone,_with_no_background_or_free_carriers,_as_a_point_charge_in_the_film's_calculated_static_permittivity_eV": -0.22, "mean_seconds_for_one_hole_on_16_vCPUs,_with_the_last_two_starting_from_r²SCAN's_orbitals": {"the start in PBEsol": 274, "r²SCAN": 453, "LAK": 537, "HSE06": 2820}, "run_times": ["r²SCAN ground state, with core levels and field gradients, in VASP, 2 runs (180 atoms): 607 to 736 s each on 16 vCPUs (AMD EPYC, Intel Xeon).", "single points with a core hole in r²SCAN, then LAK, then HSE06, in VASP, 3 runs (180 atoms): 3,798 to 4,262 s each on 16 vCPUs (AMD EPYC, Intel Xeon).", "LAK ground state, with core levels and field gradients, in VASP (180 atoms): 878 s on 16 vCPUs (AMD EPYC).", "HSE06 ground state, with core levels and field gradients, in VASP (180 atoms): 4,166 s on 16 vCPUs (AMD EPYC)."]}